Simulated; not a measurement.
{"reaction": "[WO₄]²⁻ + C₇H₆O₃ ⇌ [WO₂(C₇H₄O₃)(OH)₂]²⁻", "what": "Exchange of hydroxide, oxide or water for C₇H₆O₃, to give W(VI) with 1 × salicylate, at a net charge of −2", "ligand": {"name": "salicylate", "as_a_neutral_molecule": "C₇H₆O₃", "SMILES_without_its_movable_protons,_and_with_its_donors_numbered": "[O-:1]c1ccccc1C([O-:2])=[O:3]"}, "about": "An equilibrium in water at 25 °C and infinite dilution, of the sort that decides what wet etches, cleans and polishes dissolve and keep in solution. A complex here has one central atom, and is given in its lowest form found, with whatever number of bound waters that has. Ions and ligands are crossed to fill series, so many of these species would really precipitate, polymerise or react further, or form too slowly to be seen, and none of that is considered.", "series": ["Exchange of hydroxide, oxide or water for C₇H₆O₃, to give M(VI) with 1 × salicylate, at a net charge of −2", "Exchange of hydroxide, oxide or water for L, with a charge of 0, to give W(VI) with 1 × L, at a net charge of −2", "Exchange of hydroxide, oxide or water for C₇H₆O₃, to give W(VI) with n × salicylate, at a net charge of −2", "Exchange of hydroxide, oxide or water for C₇H₆O₃, to give W(VI) with 1 × salicylate, at a net charge of q"], "method": {"solvent": "There are two models of the water, both inside a continuum. The fuller one gives each solute 12 explicit outer waters, beyond any that are bound to its centre. The other has no outer waters. The continuum has no hydrogen bonds, and hydrates small or highly charged ions too weakly, so without outer waters a reaction that neutralises charge is often too favourable by many powers of ten.", "structures": "The learned potential OrbMol-v2, with a cheap continuum and corrections from DFT, searched the number of bound waters, the donors, the protons' places, the shape and the conformation. The lowest forms were then relaxed in B3LYP-D4 by PySCF, in C-PCM water with SMD's radii, with def2-SVP on H to F, def2-TZVP on heavier atoms (less the main groups' f functions), and diffuse functions on N, chalcogens and halogens. They were ranked by their free energy in ωB97M-V, the main method, less 8 kJ/mol for each bound water, which is our estimate of its gain from outer waters. The lowest was given outer waters, as were any close second and any likely form with one or two more bound waters, which may last only among outer ones. The lowest of those was then taken, by that method and the potential's vibrations, or by DFT's own where those were in doubt. It's used in every method. The model with no outer waters uses the form from which that cluster was begun, which needn't be its own lowest. Except under its clusters, a species is described below as it is with no outer waters.", "outer_waters": "The learned potential searched about 250 arrangements of the outer waters on that form, and B3LYP-D4 relaxed the whole of the likeliest cluster in which the solute keeps its protons and ligands. Its vibrations are from one-sided differences of DFT's forces, less the potential's estimate of their anharmonic error. A solute X has the chemical potential of X(H₂O)₁₂, less that of (H₂O)₁₂ at a twelfth of the liquid's concentration. One minimum so stands for the liquid's many arrangements. Bound waters may come off as it relaxes, which leaves more than 12 outer ones, and those further ones are subtracted at water's own chemical potential. The solute's conformation isn't searched again among the waters, so it may keep an inner hydrogen bond that they would really open. A free ligand, or an ion with only water's ligands, usually has the mean of two or three independent searches. Any CCSD(T) value with outer waters is ωB97M-V's, plus what CCSD(T) changes in the reaction without them, in which each proton is for this counted as H₃O⁺ less H₂O. There is none if a species has another form among the waters.", "free_energies": "All methods share the terms for nuclear motion: a rigid rotor with B3LYP-D4's unscaled harmonic vibrations, from differences of its forces, with Grimme's free-rotor entropy for modes under about 100 cm⁻¹. Small imaginary wavenumbers, which waters' nearly free turns often give, count as real. The terms include the spin's multiplicity and the symmetry number, which for a complex and its clusters is that of its donors on the nearest ideal polyhedron, halved if it's chiral and its ligand isn't. A linear complex has the whole molecule's, if that is larger. Other forms, conformers and orbital degeneracy aren't counted. Solutes are at 1 mol/L, and water is the pure liquid.", "stand_ins": "So it searched again, with a closed-shell element standing in for the centre, for the forms and outer waters of [WO₄]²⁻, and for the forms and outer waters of [WO₂(C₇H₄O₃)(OH)₂]²⁻. DFT relaxed both results with the real element, and the second was taken if it was clearly lower or a new form.", "energies": "Final energies are single points by PySCF, in the def2-TZVPD basis with density fitting, in SMD's continuum of water at 25 °C, with SMD18's radii for Br and I and at least 2 Å for each metal. Elements past Kr have def2's scalar-relativistic core potentials, and there is no other relativity, no spin–orbit coupling and no counterpoise correction. The second continuum is C-PCM, with 1.2 times the van der Waals radii (1.32 Å for H, and at least 2.4 Å for metals) and no surface tensions. The values in a vacuum are on the same structures. There most ions with two or more negative charges don't bind their last electrons, which only the basis holds in. CCSD(T) is a composite estimate of its basis limit in a vacuum, with ωB97M-V's solvation energy added: Hartree–Fock in quadruple zeta, MP2's correlation extrapolated from triple and quadruple zeta (both by PySCF), and Psi4's DLPNO-CCSD(T) less its local MP2 in triple zeta, with its normal cut-offs, but for a tight one on pairs and looser ones on triples. The bases are jun-cc-pV(n+d)Z for H, B to F and Al to Cl, cc-pwCVnZ for the d block, and aug-cc-pwCVnZ less its highest diffuse shell for the heavier p block, with core potentials from Cu on. The d block's outer cores and the heavier p block's d shells are correlated, and other cores are frozen. On 14 small reactions of ours, the local approximation was 0.014 eV (0.6% of their mean size) from canonical CCSD(T) on average, and at most 0.04 eV (3%), and bound every complex a little too weakly. The local approximation can err more for a metal's oxo ions than for other species. On seven such reactions it was within 0.04 eV of canonical CCSD(T) for four, and off by 1.0, 2.2 and 2.3 powers of ten for the rest, the last being for HMnO₄'s pKa with no outer waters, which it puts at −2.0 against the canonical −4.3 (about 50% off).", "water": "With outer waters, a water molecule's chemical potential is the step from (H₂O)₁₂ to (H₂O)₁₃, by the means of about 16 searches of each. Without them, it's that of one molecule in the continuum, at 55.34 mol/L.", "properties": "Charges, spins and Wiberg's bond orders are of ωB97M-V's orbitals in SMD, in intrinsic atomic orbitals that are built on the free atoms' Hartree–Fock orbitals. The frontier levels are that calculation's too, where the lowest empty one is often a diffuse state, and the dipole is about the centre of mass.", "tests": "Of 464 species that were searched again with twice the starts, 13 came out over 14 kJ/mol lower with outer waters, which is 2.5 powers of ten in a constant, and 13 as much higher. The largest fall was 25 kJ/mol. Of 925 searches of outer waters on ions that had several, 1 ended over 25 kJ/mol above their middle one, or the lower of two. Such a stray is left out, but wouldn't be noticed in a complex with a ligand, which nearly always has only one. In 189 reactions with no outer waters, ωB97M-V/def2-QZVPPD was 2.9 kJ/mol from the main method on average (4.2% of their free energies' mean size). In 189 reactions with no outer waters, ωB97M-V by Psi4 was 0.9 kJ/mol from the main method on average (1.3% of their free energies' mean size).", "runs": "The runs below include those on rival forms, whose warnings needn't apply to the forms that are used."}, "results": [{"model": "with 12 outer waters", "equation": "[WO₄]²⁻ + C₇H₆O₃ ⇌ [WO₂(C₇H₄O₃)(OH)₂]²⁻", "known_error": "We found too few measured constants of this sort to check it. As a rough guide, this is the check of our binding constants. Against 553 binding constants that were measured, or follow from measured constants, ωB97M-V's values with 12 outer waters were 2.5 powers of ten off on average (50% of their mean size), with a mean error of +1.8.", "scatter": "Independent searches of one solute's outer waters scatter by about 6 kJ/mol, which here is a standard deviation of about 1.3 in the value.", "log₁₀ K of exchange": {"ωB97M-V": 6.3, "PBE0-D3(BJ)": 2.0, "r²SCAN-D4": 5.0, "CCSD(T)": 5.8}, "agreement": "The 4 methods agree in sign, and span 4.3, or 68% of ωB97M-V's value. They share the structures and the model of the water, whose errors aren't in that spread."}, {"model": "with no outer waters", "equation": "[WO₄]²⁻ + C₇H₆O₃ ⇌ [WO₂(C₇H₄O₃)(OH)₂]²⁻", "known_error": "We found too few measured constants of this sort to check it. As a rough guide, this is the check of our binding constants. Against 553 binding constants that were measured, or follow from measured constants, ωB97M-V's values with no outer waters were 9.3 powers of ten off on average (185% of their mean size), with a mean error of +9.3.", "log₁₀ K of exchange": {"ωB97M-V": 4.3, "PBE0-D3(BJ)": 2.4, "r²SCAN-D4": 4.2, "LC-ωPBE-D3(BJ)": 4.6, "CCSD(T)": 3.9}, "agreement": "The 5 methods agree in sign, and span 2.2, or 51% of ωB97M-V's value. They share the structures and the model of the water, whose errors aren't in that spread.", "in_another_continuum": {"ωB97M-V in C-PCM": 7.8}}], "free_energy's_parts_kJ_per_mol": {"ωB97M-V energy in a vacuum": -235.0, "ωB97M-V SMD solvation": 170.4, "B3LYP-D4 nuclear motion, with spin and symmetry": 39.8, "total with no outer waters": -24.8, "ωB97M-V change to the model with outer waters": -11.2, "total with 12 outer waters": -36.0}, "species": [{"species": "[WO₄]²⁻", "spin": "singlet", "coordination_number": 4, "shape": "tetrahedral", "bonds_to_the_centre": [{"donor": "O", "B3LYP-D4_lengths_Å": [1.795, 1.795, 1.795, 1.795], "ωB97M-V_bond_orders": [1.31, 1.31, 1.31, 1.31]}], "ωB97M-V_charges_e": {"W": 1.99, "O, on average": -1.0}, "ωB97M-V_levels_eV": {"highest filled": -9.658, "lowest empty": 1.085}, "ωB97M-V_dipole_D": 0.0, "ωB97M-V_SMD_solvation_energy_kJ_per_mol": -933.3, "CCSD_T1_diagnostic": 0.0237, "B3LYP-D4_zero_point_energy_kJ_per_mol": 28.0, "B3LYP-D4_symmetric_stretch_of_the_bonds_to_the_centre_cm⁻¹": 911, "symmetry_number": 12, "searched": {"relaxations by the learned potential": 528, "constitutions ranked by DFT": 23, "forms that DFT began to relax": 11}, "its_clusters_with_outer_waters": [{"hydrogen_bonds_given_to_the_outer_waters": 0, "hydrogen_bonds_taken_from_them": 8, "ωB97M-V_charge_on_them_e": -0.57, "B3LYP-D4_bonds_to_the_centre_Å": {"O": [1.791, 1.792, 1.795, 1.796]}, "ωB97M-V_chemical_potential_less_that_with_no_outer_waters_kJ_per_mol": -34.4}, {"hydrogen_bonds_given_to_the_outer_waters": 0, "hydrogen_bonds_taken_from_them": 8, "ωB97M-V_charge_on_them_e": -0.56, "B3LYP-D4_bonds_to_the_centre_Å": {"O": [1.782, 1.79, 1.794, 1.812]}, "ωB97M-V_chemical_potential_less_that_with_no_outer_waters_kJ_per_mol": -26.1}, {"hydrogen_bonds_given_to_the_outer_waters": 0, "hydrogen_bonds_taken_from_them": 9, "ωB97M-V_charge_on_them_e": -0.61, "B3LYP-D4_bonds_to_the_centre_Å": {"O": [1.78, 1.789, 1.802, 1.805]}, "ωB97M-V_chemical_potential_less_that_with_no_outer_waters_kJ_per_mol": -30.8}]}, {"species": "C₇H₆O₃", "spin": "singlet", "the_ligands'_movable_protons_are_on": {"phenolic O": 1, "carboxyl O": 1}, "most_positive_proton": {"on": "O", "ωB97M-V_charge_e": 0.435, "B3LYP-D4_bond_length_Å": 0.976}, "ωB97M-V_most_negative_donor's_charge_e": -0.59, "ωB97M-V_levels_eV": {"highest filled": -8.823, "lowest empty": 0.393}, "ωB97M-V_dipole_D": 3.48, "ωB97M-V_SMD_solvation_energy_kJ_per_mol": -26.5, "CCSD_T1_diagnostic": 0.0147, "B3LYP-D4_zero_point_energy_kJ_per_mol": 313.2, "symmetry_number": 1, "searched": {"relaxations by the learned potential": 176, "constitutions ranked by DFT": 2, "forms that DFT began to relax": 3}, "its_clusters_with_outer_waters": [{"hydrogen_bonds_given_to_the_outer_waters": 1, "hydrogen_bonds_taken_from_them": 3, "ωB97M-V_charge_on_them_e": -0.01, "ωB97M-V_chemical_potential_less_that_with_no_outer_waters_kJ_per_mol": 15.4}, {"hydrogen_bonds_given_to_the_outer_waters": 1, "hydrogen_bonds_taken_from_them": 3, "ωB97M-V_charge_on_them_e": 0.0, "ωB97M-V_chemical_potential_less_that_with_no_outer_waters_kJ_per_mol": 11.0}, {"hydrogen_bonds_given_to_the_outer_waters": 1, "hydrogen_bonds_taken_from_them": 4, "ωB97M-V_charge_on_them_e": -0.02, "ωB97M-V_chemical_potential_less_that_with_no_outer_waters_kJ_per_mol": 16.0}]}, {"species": "[WO₂(C₇H₄O₃)(OH)₂]²⁻", "spin": "singlet", "coordination_number": 6, "shape": "distorted octahedral", "opposite_each_other": ["O and carboxyl O of C₇H₄O₃", "O and phenolic O of C₇H₄O₃", "OH and OH"], "bonds_to_the_centre": [{"donor": "phenolic O of C₇H₄O₃", "B3LYP-D4_lengths_Å": [2.095], "ωB97M-V_bond_orders": [0.42]}, {"donor": "carboxyl O of C₇H₄O₃", "B3LYP-D4_lengths_Å": [2.201], "ωB97M-V_bond_orders": [0.3]}, {"donor": "O", "B3LYP-D4_lengths_Å": [1.754, 1.76], "ωB97M-V_bond_orders": [1.58, 1.55]}, {"donor": "OH", "B3LYP-D4_lengths_Å": [1.987, 1.991], "ωB97M-V_bond_orders": [0.68, 0.67]}], "ωB97M-V_charges_e": {"W": 2.04, "C₇H₄O₃": -1.44, "OH, on average": -0.51, "O, on average": -0.8}, "most_positive_proton": {"on": "O", "ωB97M-V_charge_e": 0.391, "B3LYP-D4_bond_length_Å": 0.969}, "ωB97M-V_levels_eV": {"highest filled": -8.125, "lowest empty": 0.858}, "ωB97M-V_dipole_D": 10.62, "ωB97M-V_SMD_solvation_energy_kJ_per_mol": -789.4, "CCSD_T1_diagnostic": 0.0202, "B3LYP-D4_zero_point_energy_kJ_per_mol": 338.7, "symmetry_number": 1, "searched": {"relaxations by the learned potential": 440, "constitutions ranked by DFT": 64, "forms that DFT began to relax": 18}, "other_forms": [{"form": "[WO₃(C₇H₄O₃)]²⁻", "spin": "singlet", "shape": "trigonal bipyramidal", "donors": {"phenolic O of C₇H₄O₃": 1, "carboxyl O of C₇H₄O₃": 1, "O": 3}, "free_energy_above_it_with_no_outer_waters_kJ_per_mol": {"ωB97M-V": 6.8, "PBE0-D3(BJ)": -0.4, "r²SCAN-D4": 7.3, "LC-ωPBE-D3(BJ)": 5.3}}, {"form": "[WO₂(C₇H₅O₃)(OH)₃]²⁻", "spin": "singlet", "shape": "octahedral", "donors": {"carboxyl O of C₇H₅O₃": 1, "OH": 3, "O": 2}, "the_ligands'_movable_protons_are_on": {"phenolic O": 1}, "free_energy_above_it_with_no_outer_waters_kJ_per_mol": {"ωB97M-V": 27.5, "PBE0-D3(BJ)": 25.1, "r²SCAN-D4": 21.5, "LC-ωPBE-D3(BJ)": 30.1}}], "B3LYP-D4_harmonic_wavenumbers_cm⁻¹": "30 45 110 124 167 183 193 196 217 226 264 273 284 298 326 338 355 413 430 449 521 548 555 587 625 674 720 734 767 784 824 833 846 892 898 919 993 1020 1054 1111 1145 1166 1254 1291 1369 1386 1484 1495 1570 1605 1652 3174 3189 3195 3208 3803 3808", "B3LYP-D4_atoms_Å": "W 0.000 0.000 0.000; O -1.267 -0.547 1.576; C -2.038 0.094 2.438; C -3.044 -0.647 3.107; C -3.889 -0.048 4.031; C -3.763 1.320 4.327; C -2.777 2.058 3.684; C -1.906 1.480 2.738; C -0.871 2.351 2.102; O -0.168 1.883 1.127; O -0.702 3.520 2.513; H -3.135 -1.710 2.870; H -4.658 -0.648 4.527; H -4.427 1.796 5.051; H -2.663 3.121 3.903; O -1.734 0.546 -0.810; O 1.481 -0.233 1.304; O 0.112 -1.659 -0.557; O 0.865 0.920 -1.226; H 1.630 0.542 1.866; H -2.515 0.241 -0.325", "its_clusters_with_outer_waters": [{"hydrogen_bonds_given_to_the_outer_waters": 2, "hydrogen_bonds_taken_from_them": 9, "ωB97M-V_charge_on_them_e": -0.43, "B3LYP-D4_bonds_to_the_centre_Å": {"phenolic O of C₇H₄O₃": [2.064], "carboxyl O of C₇H₄O₃": [2.185], "O": [1.761, 1.777], "OH": [1.966, 1.981]}, "ωB97M-V_chemical_potential_less_that_with_no_outer_waters_kJ_per_mol": -27.5}], "the_first_cluster's_B3LYP-D4_atoms_Å": "W 0.000 0.000 0.000; O -1.154 -0.372 1.670; C -2.133 0.264 2.289; C -3.026 -0.493 3.085; C -4.082 0.115 3.753; C -4.283 1.502 3.660; C -3.400 2.260 2.900; C -2.322 1.672 2.209; C -1.392 2.541 1.445; O -0.559 2.017 0.628; O -1.420 3.792 1.607; H -2.861 -1.570 3.158; H -4.761 -0.497 4.354; H -5.117 1.979 4.177; H -3.538 3.340 2.820; O -1.746 0.010 -0.902; O 1.447 0.267 1.327; O 0.404 -1.694 -0.265; O 0.795 0.840 -1.349; H 1.465 1.069 1.909; H -2.423 -0.620 -0.548; O 2.263 3.142 -0.916; H 1.704 2.344 -1.073; H 3.122 2.783 -0.648; O -1.444 -3.550 0.710; H -1.220 -3.529 1.670; H -0.761 -2.968 0.311; O 2.782 -2.990 0.444; H 1.914 -2.683 0.105; H 3.333 -2.177 0.372; O 1.748 -1.989 2.902; H 1.575 -1.131 2.445; H 2.182 -2.510 2.193; O 3.169 -0.028 -2.393; H 2.280 0.286 -2.098; H 3.571 0.744 -2.820; O -3.065 2.331 -1.470; H -2.575 1.494 -1.268; H -3.710 2.077 -2.146; O -1.398 4.850 4.148; H -1.454 4.453 3.247; H -2.027 4.335 4.674; O 3.912 -0.419 0.282; H 3.772 -0.261 -0.679; H 3.071 -0.108 0.693; O -0.596 -3.330 3.350; H 0.253 -2.834 3.209; H -0.327 -4.175 3.741; O 1.608 2.409 3.001; H 2.487 2.447 3.407; H 1.546 3.223 2.438; O -3.526 -1.891 0.024; H -2.834 -2.526 0.341; H -3.914 -1.526 0.834; O 1.245 4.530 1.292; H 1.575 4.076 0.482; H 0.272 4.368 1.291"}], "run_times": ["a search by a learned potential (OrbMol-v2, with a cheap continuum), with single points by B3LYP-D4 in C-PCM water in PySCF, 3 runs (3 to 16 atoms): 18 to 310 s each on 8 vCPUs (AMD EPYC).", "relaxation of the likeliest forms by B3LYP-D4 in C-PCM water, in PySCF, 5 runs (3 to 8 atoms): 17 to 74 s each on 4 vCPUs (AMD EPYC).", "a search by a learned potential (OrbMol-v2, with a cheap continuum), with single points and forces by B3LYP-D4 in C-PCM water in PySCF (14 atoms): 142 s on 8 vCPUs (AMD EPYC).", "a search by a learned potential (OrbMol-v2, with a cheap continuum and a closed-shell stand-in for the centre), with single points by B3LYP-D4 in C-PCM water in PySCF (14 atoms): 41 s on 8 vCPUs (AMD EPYC).", "a search by a learned potential (OrbMol-v2, with a cheap continuum and a closed-shell stand-in for the centre), with single points and forces by B3LYP-D4 in C-PCM water in PySCF (14 atoms): 165 s on 8 vCPUs (AMD EPYC).", "vibrations by B3LYP-D4 in C-PCM water, in PySCF, 2 runs (3 to 5 atoms): 5 to 69 s each on 4 vCPUs (AMD EPYC).", "def2-TZVPD single points in PySCF, in four functionals in SMD water, and in ωB97M-V also in C-PCM and a vacuum, 4 runs (3 to 18 atoms): 11 to 932 s each on 4 vCPUs (AMD EPYC).", "a search for forms with more bound waters by a learned potential (OrbMol-v2, with a cheap continuum), with single points by B3LYP-D4 in C-PCM water in PySCF, 2 runs (11 to 24 atoms): 37 to 110 s each on 8 vCPUs (AMD EPYC).", "a search of outer waters by a learned potential (OrbMol-v2, with a cheap continuum), 7 runs (41 to 57 atoms): 559 to 1,556 s each on 32 vCPUs (AMD EPYC, Intel Xeon).", "relaxation with outer waters by B3LYP-D4 in C-PCM water, in PySCF, 11 runs (41 to 57 atoms): 455 to 2,305 s each on 16 vCPUs (AMD EPYC, Intel Xeon).", "a search of outer waters by a learned potential (OrbMol-v2, with a cheap continuum), with a closed-shell stand-in for the centre, 4 runs (41 to 57 atoms): 392 to 995 s each on 32 vCPUs (AMD EPYC, Intel Xeon).", "vibrations with outer waters by B3LYP-D4 in C-PCM water, in PySCF, 12 runs (41 to 57 atoms): 1,348 to 2,770 s each on 32 vCPUs (AMD EPYC, Intel Xeon).", "def2-TZVPD single points in PySCF, in three functionals in SMD water, 6 runs (41 to 52 atoms): 569 to 1,363 s each on 16 vCPUs (AMD EPYC, Intel Xeon).", "relaxation of the likeliest forms by B3LYP-D4 in C-PCM water, in PySCF, 3 runs (16 to 24 atoms): 195 to 1,132 s each on 8 vCPUs (AMD EPYC).", "vibrations by B3LYP-D4 in C-PCM water, in PySCF, 4 runs (16 to 24 atoms): 162 to 984 s each on 16 vCPUs (AMD EPYC, Intel Xeon).", "a search by a learned potential (OrbMol-v2, with a cheap continuum), with single points and forces by B3LYP-D4 in C-PCM water in PySCF (27 atoms): 1,067 s on 16 vCPUs (Intel Xeon).", "a search by a learned potential (OrbMol-v2, with a cheap continuum and a closed-shell stand-in for the centre), with single points and forces by B3LYP-D4 in C-PCM water in PySCF (27 atoms): 1,017 s on 16 vCPUs (AMD EPYC).", "def2-TZVPD single points in PySCF, in four functionals in SMD water, and in ωB97M-V also in C-PCM and a vacuum, 4 runs (21 to 24 atoms): 698 to 1,214 s each on 8 vCPUs (AMD EPYC, Intel Xeon).", "def2-TZVPD single points in PySCF, in three functionals in SMD water (57 atoms): 1,054 s on 32 vCPUs (AMD EPYC)."]}